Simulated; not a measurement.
{"formula": "InNb2F11", "space_group": "Ibam", "property": "electric field gradients and quadrupole couplings", "method": {"name": "r²SCAN", "program": "dft", "known_error": "In our tests on 74 crystals, 83 quadrupole couplings of various elements lay typically 10% from the measured ones, and within 25% four times in five, though small ones can be far off."}, "notes": ["The gradients are for atoms at rest. Vzz is the tensor's principal value of largest size. A coupling is the size of eQVzz/h, for the isotope's tabulated quadrupole moment Q (Stone, IAEA, INDC(NDS)-0833, 2021). A site's number counts its element's sites in the structure's order.", "Spin–orbit coupling is left out, which can move the gradients at and beside In. In our tests it moved some heavy elements' by next to nothing, and Bi's in Bi₂Se₃ by over half.", "The remaining notes are on the crystal's structure and ground state.", "The gap of a halide in r²SCAN is typically 25 to 35% too narrow, by our tests."], "values": {"sites": {"In": {"Vzz_1e21_V_per_m2": 1.74, "asymmetry": 0.55, "Vzz_axis": "along a", "isotope": "115In", "quadrupole_coupling_size_MHz": 32.5, "highest_NQR_line_MHz": 5.28}, "Nb": {"Vzz_1e21_V_per_m2": 17.5, "asymmetry": 0.72, "isotope": "93Nb", "quadrupole_coupling_size_MHz": 135, "highest_NQR_line_MHz": 21.6}, "F1": {"Vzz_1e21_V_per_m2": 14.9, "asymmetry": 0.34}, "F2": {"Vzz_1e21_V_per_m2": 12.6, "asymmetry": 0.19}, "F3": {"Vzz_1e21_V_per_m2": 8.73, "asymmetry": 0.27}, "F4": {"Vzz_1e21_V_per_m2": 7.96, "asymmetry": 0.34}}}, "structure": {"cell": {"a": 7.96, "b": 10.23, "c": 12.446}, "sites": [["In", "4a", 0, 0, 0.25], ["Nb", "8j", 0.1107, 0.3153, 0], ["F", "4d", 0.5, 0, 0], ["F", "8j", 0.1316, 0.7094, 0], ["F", "16k", 0.1007, 0.1825, 0.1058], ["F", "16k", 0.2351, 0.4018, 0.1074]], "relaxed_in": "r²SCAN", "starting_structure": "a calculated one from the Alexandria database"}, "ground_state": {"method": "r²SCAN", "program": "dft", "energy_above_hull_meV_per_atom": 40, "magnetic_order": "none"}, "notes_on_the_results": {"notes": ["By Löwdin's projections, In's p orbital along the axis of Vzz holds 0.12 electrons, and the two across it 0.15 each on average. These counts move charge from anions to cations, so they compare only between sites with like neighbours, and to about 0.03 electron. In our tests an imbalance of under 0.2 electron followed the gradient poorly."]}, "run_times": {"this_property": ["r²SCAN single point with electric field gradients (28 atoms, 75 k-points): 11 s on 16 vCPUs (AMD EPYC).", "r²SCAN single point (28 atoms, 75 k-points): 17 s on 16 vCPUs (AMD EPYC).", "Together these used 7.5 vCPU-minutes."]}}